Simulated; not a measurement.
{"formula": "La3NpO7", "space_group": "P-1", "property": "orbital make-up of the electronic states", "method": {"name": "r²SCAN+U (U = 1 eV on Np), with Löwdin's projections of the states", "program": "dft", "known_error": "We haven't tested it with a U on an f shell, and without a U another choice of orbitals often changes a share by 10 to 60% of itself, and typically moves a centre by 0.1 eV, or by 0.3 for an early metal's d and 0.7 for a metal's p."}, "notes": ["The DFT code projects the states on free atoms' orbitals, made orthogonal by Löwdin's method, and our own script averages over energy, so counts and shares are approximate.", "A shell's centre is the mean energy of the middle 80% of its filled states, over all its element's atoms, and its marks are the means around their 10% and 90% points. Its count includes its share of the bonds, so a formally empty shell has one too.", "What a shell has below the lowest energy that is counted, as in the 2s bands of N, O and F, is left out, so its count can be short.", "Energies are from the valence-band top, and states are counted down to −12 eV. A shell may have gaps between its marks, so its centre is a mean and needn't be a level. Weight in a distant band can pull a mark far out, and the centre too.", "The U lowers the filled states of the shell that it acts on and raises the empty ones, so these figures depend on its size.", "In reality the 5f states of Np are much changed by spin–orbit coupling and by correlation, which are left out, so their figures are only a rough guide.", "The shares of the highest filled and the lowest empty state are means over any states that are degenerate with them. Those within 0.3 eV can differ, since a flatter band nearby can outweigh that state.", "The rest of the states lies in shells that aren't named, such as most elements' outer s, or in no orbital, as between the atoms. Most metals' empty p shells aren't projected on, so their neighbours' counts and shares take in part of that weight.", "The d shells of La and Np are wide enough to take in part of the neighbours' states, so their weight in the filled states can be too high.", "The f shell of La is empty in the free atom, so its count is mixed in from other states, and its weight in the filled states depends much on the projection.", "The remaining notes are on the crystal's structure and ground state.", "The ground state's moments on neptunium are the spins alone, without the orbital moments that spin–orbit coupling brings. The real moments on neptunium, and their order, may be quite different, or they may vanish.", "With spin–orbit coupling a gap in r²SCAN+U is usually too narrow, so it needn't be nearer the real one than the gap without.", "r²SCAN+U can choose the wrong magnetic order, or give one to a crystal that really has none."], "caution": "The crystal's structure or ground state is in some doubt; see the notes after the results.", "values": {"filled_shells": {"La 5d": {"electrons_per_atom": 1.1, "centre_eV": -3.09, "lower_mark_eV": -4.2, "upper_mark_eV": -2.0}, "La 4f": {"electrons_per_atom": 0.2, "centre_eV": -2.14, "lower_mark_eV": -3.4, "upper_mark_eV": -1.4}, "Np 6d": {"electrons_per_atom": 1.5, "centre_eV": -3.98, "lower_mark_eV": -4.6, "upper_mark_eV": -2.8}, "Np 5f": {"electrons_per_atom": 3.6, "centre_eV": -1.64, "lower_mark_eV": -3.4, "upper_mark_eV": -0.2}, "O 2p": {"electrons_per_atom": 4.7, "centre_eV": -2.76, "lower_mark_eV": -4.2, "upper_mark_eV": -1.6}}, "shares_within_0.3_eV_of_the_valence_band_top_percent": {"Np 5f": 78, "O 2p": 19, "La 5d": 2, "La 4f": 1, "the rest": 1}, "shares_within_0.3_eV_of_the_conduction_band_bottom_percent": {"Np 5f": 86, "O 2p": 10, "La 5d": 2, "La 4f": 1, "the rest": 1}, "shares_of_the_highest_filled_state_percent": {"Np 5f": 72, "O 2p": 25, "La 5d": 1, "La 4f": 1, "the rest": 2}, "shares_of_the_lowest_empty_state_percent": {"Np 5f": 87, "O 2p": 9, "La 4f": 1, "La 5d": 1, "the rest": 1}, "other_spins_edge_below_the_valence_band_top_eV": 1.2, "other_spins_edge_above_the_conduction_band_bottom_eV": 0.56, "top_and_bottom_have_opposite_spins": false}, "structure": {"cell": {"a": 6.822, "b": 6.842, "c": 8.103, "alpha": 89.66, "beta": 73, "gamma": 81.48}, "sites": [["La", "2i", 0.0018, 0.538, 0.2511], ["La", "2i", 0.4668, 0.2691, 0.3776], ["La", "2i", 0.4941, 0.2529, 0.8854], ["Np", "1a", 0, 0, 0], ["Np", "1b", 0, 0, 0.5], ["O", "2i", 0.0629, 0.279, 0.0175], ["O", "2i", 0.0813, 0.2945, 0.4528], ["O", "2i", 0.095, 0.878, 0.2243], ["O", "2i", 0.3087, 0.9293, 0.4688], ["O", "2i", 0.3464, 0.9363, 0.8832], ["O", "2i", 0.3625, 0.448, 0.1511], ["O", "2i", 0.3621, 0.436, 0.6677]], "relaxed_in": "r²SCAN+U (U = 1 eV on Np)", "starting_structure": "a guess, made by putting other elements into another crystal's structure, and relaxing or resizing it with learned potentials"}, "ground_state": {"method": "r²SCAN+U", "program": "dft", "energy_above_hull_meV_per_atom": 0, "magnetic_order": "ferromagnetic", "kind_of_order_is_decided_in_this_method": false}, "notes_on_the_results": {"notes": ["The remaining notes are on the crystal's structure and ground state.", "The magnetic order is undecided, since the lowest states are too close to rank with confidence.", "The gap depends on the order: in r²SCAN+U and on the same k-points, another state, with opposed spins and no net moment, has a gap that is 0.09 eV wider.", "The electrons with a U may settle in several states, and this is the lowest that a search found in this cell."]}, "run_times": {"this_property": ["r²SCAN+U single point with density of states (22 atoms, 4×4×4 k-mesh, 504-point k-mesh for the density of states, spin-polarised): 2.7 min on 16 vCPUs (AMD EPYC)."]}}